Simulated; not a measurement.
{"formula": "Mg2B2O5", "space_group": "P-1", "property": "point defect", "of": {"defect": "C on O's site", "site": ["O", "2i", 0.0632, 0.8618, 0.3001]}, "method": {"name": "HSE06 supercell at one k-point, with the atoms held where r²SCAN left them after a search in PBEsol, and corrected for its size", "program": "VASP 6.6.1, with our DFT code for the band gap and the permittivities, and pydefect 0.10.1 for the correction", "known_error": "Only two deep acceptors' levels were checked, which were 0.06 and 0.13 eV deeper than measured."}, "notes": ["The remaining notes are on the crystal's structure and ground state.", "The gap in r²SCAN is typically 20 to 30% too narrow, by our tests."], "caution": "Some of these results are doubtful; see the notes after them.", "structure": {"cell": {"a": 3.111, "b": 6.162, "c": 9.202, "alpha": 104.43, "beta": 90.26, "gamma": 92.08}, "sites": [["Mg", "2i", 0.2313, 0.2098, 0.3543], ["Mg", "2i", 0.2657, 0.6271, 0.8973], ["B", "2i", 0.1644, 0.1205, 0.8308], ["B", "2i", 0.1995, 0.6817, 0.3569], ["O", "2i", 0.0632, 0.8618, 0.3001], ["O", "2i", 0.2357, 0.3042, 0.9466], ["O", "2i", 0.2416, 0.4775, 0.2583], ["O", "2i", 0.2708, 0.7249, 0.5053], ["O", "2i", 0.2771, 0.9069, 0.8197]], "relaxed_in": "r²SCAN", "starting_structure": "a measured one from the Crystallography Open Database"}, "values": {"host_band_gap_eV": 7.17, "stable_charges": [4, 2, 1, 0, -1, -2], "further_charges_may_be_stable": true, "transition_levels": [{"charges": "+4/+2", "above_valence_band_eV": 1.25, "below_conduction_band_eV": 5.92}, {"charges": "+2/+1", "above_valence_band_eV": 1.98, "below_conduction_band_eV": 5.2}, {"charges": "+1/0", "above_valence_band_eV": 2.29, "below_conduction_band_eV": 4.88}, {"charges": "0/-1", "above_valence_band_eV": 3.12, "below_conduction_band_eV": 4.05}, {"charges": "-1/-2", "above_valence_band_eV": 5.4, "below_conduction_band_eV": 1.77}]}, "ground_state": {"method": "r²SCAN", "program": "our DFT code", "energy_above_hull_meV_per_atom": 0, "magnetic_order": "none"}, "notes_on_the_results": {"notes": ["Charges from +4 to −2 were calculated, in a supercell of 108 atoms whose images lie 10.3 Å apart. There, at one mean-value k-point, away from Γ, VASP relaxed 23 defect structures with PBEsol, and then, with r²SCAN, the best at each charge that the defect held. A relaxation stops, often at its first step in the second functional, once it is predicted to gain under 4 meV more in the first or 8 meV in the second, and that gain is counted. One that runs out of steps may have up to 50 meV left. The size correction (after Kumagai and Oba) uses a static permittivity of 6.2 to 7.3 by axis. Of three sites it is on the one that is lowest at a charge of −2, by 2.39 and 2.55 eV in PBEsol. Its other charges were started only there, and on another site its levels may differ. Of the five sites that O has, only three were calculated.", "VASP then ran HSE06 on seven of the defect's structures and on the perfect cell, with the atoms held. Those are the states that were stable in r²SCAN or might become so, and the hybrid hasn't tested any other charge. The valence-band top is the perfect cell's highest level, moved by r²SCAN's step from its k-point to the true top, and the gap of 7.2 eV is HSE06's by our DFT code.", "As the Fermi level rises through the gap, the defect's charge goes from +4 to +2, then +1, then 0, then −1, then −2. (+4/+2) lies 1.25 eV above the valence-band top and 5.92 eV below the conduction-band bottom. It takes more than one electron at once (negative U), and there the charge +3 lies 0.48 eV higher. (+2/+1) lies 1.98 eV above the valence-band top and 5.20 eV below the conduction-band bottom. (+1/0) lies 2.29 eV above the valence-band top and 4.88 eV below the conduction-band bottom. (0/−1) lies 3.12 eV above the valence-band top and 4.05 eV below the conduction-band bottom. (−1/−2) lies 5.40 eV above the valence-band top and 1.77 eV below the conduction-band bottom.", "Counting from the valence-band top, the study from r²SCAN's energies, in the same gap, has (+4/+2) at 1.18 eV; (+2/+1) at 1.90 eV; (+1/0) at 2.12 eV; (0/−1) at 3.14 eV; (−1/−2) at 5.51 eV.", "At a charge of −2, it has 3 B at 1.51 to 1.65 Å and 1 Mg at 2.07 Å, where O had 2 B at 1.42 Å and 1 Mg at 2.12 Å, and lies 0.5 Å off the site. At a charge of −1, with one unpaired electron and 64% of the atoms' spin on one C, it has 3 B at 1.52 to 1.67 Å and 1 Mg at 2.26 Å, where O had 2 B at 1.42 Å and 1 Mg at 2.12 Å, and lies 0.6 Å off the site. At a charge of 0, it has 3 B at 1.53 to 1.69 Å, where O had 2 B at 1.42 Å and 1 Mg at 2.12 Å (of which 1 Mg is now 2.95 Å away), and lies 0.9 Å off the site. At a charge of +1, with one unpaired electron and 61% of the atoms' spin on one C, it has 1 O at 1.48 Å and 2 B at 1.58 to 1.64 Å, where O had 2 B at 1.42 Å and 1 Mg at 2.12 Å (of which 1 Mg is now 2.41 Å away), and lies 0.8 Å off the site. At a charge of +2, it has 1 O at 1.34 Å and 2 B at 1.60 Å, where O had 2 B at 1.42 Å and 1 Mg at 2.12 Å (of which 1 Mg is now 2.85 Å away), and lies 0.4 Å off the site, and one O atom has moved 1.1 Å towards the defect's site.", "At a charge of +2, HSE06 leaves a force of 0.7 eV/Å, net of any in the perfect cell, on an atom, so that state might gain up to some tenths of an eV by relaxing.", "No charge more positive than +4 was calculated, though it may reach one, so a level may be missing. Only the nearest neighbours are listed, so longer bonds may be left out.", "In the study in r²SCAN, the last hole at a charge of +4 is bound hardly more deeply, if at all, than one that traps itself in the perfect crystal, which gains 1.12 eV with its self-interaction avoided. So it may belong or pass to the host, and that charge may not be stable. HSE06 often makes so wide a gap too narrow, by a few tenths of an eV or, in the widest, by over 2 eV, so levels may lie further from one edge or both than is given, and one just inside the true gap may be missed."]}, "run_times": {"this_property": ["Our DFT code, r²SCAN single point (18 atoms, 60 k-points): 12 s on 4 vCPUs (AMD EPYC).", "Our DFT code, HSE06 single point with band energies (18 atoms, 30 k-points, bands at 1 k-point): 47 s on 16 vCPUs (AMD EPYC).", "Our DFT code, r²SCAN single point with band energies (18 atoms, 120 k-points, bands at 4 k-points): 9 s on 16 vCPUs (AMD EPYC).", "Our DFT code, r²SCAN DFPT Γ-point phonons, permittivity and Born charges with their ground state (18 atoms, 60 k-points, further k-points of its own for the field's response): 32 s on 16 vCPUs (AMD EPYC).", "pydefect, finite-size charge corrections, 33 runs: 2 to 6 s each on 4 vCPUs (AMD EPYC), summing to 1.7 min.", "Its runs, timed or not, include those on the perfect crystal, and the semilocal search for the defect's structures."]}}